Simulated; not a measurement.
{"property": "migration barrier of a dopant or an impurity", "host": "BN", "host_structure": "zinc-blende", "guest": "Mn", "defect": "interstitial Mn", "charge": 2, "unpaired_electrons": 1, "choice_of_charge": "A rough first look in r²SCAN tried the charges +3, +2, +1 and 0. This one was taken as the lowest of those over part of the gap. It needn't be the stable one at a given Fermi level.", "definition": "The highest point of the lowest path that was found on which the guest can travel without end in at least one direction, counted from the defect's lowest form (a form is a relaxed local minimum), at a fixed charge and spin. As for diffusion in equilibrium, the path needn't pass through that form, though a guest that starts there has to get out of it first. The guest may take a host atom's site while that atom stays beside it (within 3.3 Å for the lowest form, unless the path has a lower one, and about 4.7 Å on the way, or 0.3 Å more in the larger cell). It leaves out the energy to form the defect, and any trapping at others.", "method": "Plane-wave PAW DFT in our DFT code, on the host's r²SCAN lattice, with the supercell fixed and all atoms free. Forms were relaxed from many starts and joined by climbing-image elastic bands, in r²SCAN at 420 eV, in 128 sites with one mean-value k-point. The search then went on from its low forms and hops in 432 sites with the Γ point. In all it took 226 relaxations and 216 bands in r²SCAN. r²SCAN's barrier is from single points on the deciding structures, at 520 eV with one mean-value k-point. HSE06's adds to each of those the change from r²SCAN to HSE06 in the 128-site cell, where both relaxed the forms and the bands. HSE06 had no search of its own. The number of unpaired electrons was held, and a path on which it changes could be lower. A charged cell has a uniform background, and no correction, which would nearly cancel in a barrier. There is no zero-point, thermal, spin–orbit or added dispersion term.", "known_errors": "Against measured barriers of interstitials, r²SCAN missed 13 in covalent semiconductors, mostly silicon, by 0.11 eV on average (at worst 0.75 too low); 5 of H, Li and He in TiO₂, SnO₂ and In₂O₃ by 0.42 eV on average (at worst 1.15 too low); and 10 loosely measured ones, most in nitrides, by 0.43 eV on average (at worst 1.15 too low). HSE06 did about as well. None was of a halogen or in HfO₂, ZrO₂ or Al₂O₃, and a measured barrier can include trapping or be along a harder direction. The search can miss a lower form or path. A second one, with other random starts and twice the effort, moved 3 of 97 barriers by over 0.1 eV. VASP, on the same structures, came within 0.02 eV of 18 r²SCAN barriers of closed-shell defects in hosts with a gap, on average, and 0.11 at worst.", "doubts": ["Some of these results are doubtful; see the notes after them."], "migration_barrier_eV": {"r2SCAN": 2.83, "HSE06": 2.96}, "r2SCAN_barrier_is_for_travel": "in all three dimensions", "directions": {"about": "These are r²SCAN's as relaxed, and those by extent count from form A. Directions and planes are in the conventional cell, and stand for their equivalents, which together may span more dimensions than one path does. All but the lowest had a lighter search, and so are upper bounds.", "r2SCAN_barriers_by_extent_of_travel_eV": {"in all three dimensions": 2.82}}, "path": {"about": "Structures and energies here are r²SCAN's as relaxed, before the final single points, and energies count from form A. A letter stands for all of a form's copies by symmetry, and a hop may be taken either way. Up to five of the lowest forms are listed, with those on the path. Other atoms than those named may lie well off their sites.", "forms": {"A": {"r2SCAN_energy_eV": 0.0, "is": "Mn between the sites. Nearest to the guest are 4 B at 1.82 to 1.86 Å and 6 N at 1.88 to 1.95 Å."}, "B": {"r2SCAN_energy_eV": 2.11, "is": "Mn between the sites. Nearest to the guest are 1 N at 1.58 Å, 2 B at 1.81 Å, 3 N at 1.88 to 1.97 Å and 1 B at 2.09 Å."}, "C": {"r2SCAN_energy_eV": 2.39, "is": "Mn on a site of B, with a displaced B atom 2.0 Å from it. Nearest to the guest are 4 N at 1.78 to 1.88 Å and 1 B at 2.01 Å."}, "D": {"r2SCAN_energy_eV": 2.49, "is": "Mn on a site of B, with a displaced B atom 1.9 Å from it. Nearest to the guest are 4 N at 1.77 to 1.93 Å and 1 B at 1.86 Å."}, "E": {"r2SCAN_energy_eV": 2.6, "is": "Mn between the sites. Nearest to the guest are 4 N at 1.76 to 1.87 Å and 6 B at 1.96 to 2.14 Å."}}, "hops": [{"hop": 1, "between": ["A", "B"], "largest_moves": "Mn by 1.1 Å", "r2SCAN_energies_along_it_eV": [0.0, 0.21, 0.88, 2.82, 2.11], "is_the_highest": true, "its_moments_or_occupations_change_on_the_way": true}, {"hop": 2, "between": ["B", "E"], "largest_moves": "B by 0.6 Å and Mn by 0.5 Å", "r2SCAN_energies_along_it_eV": [2.11, 2.44, 2.68, 2.63, 2.6]}, {"hop": 3, "between": ["E", "E"], "largest_moves": "Mn by 0.4 Å and N by 0.4 Å", "r2SCAN_energies_along_it_eV": [2.6, 2.67, 2.63, 2.67, 2.6]}], "a_sequence_of_hops_that_repeats": [1, 2, 3, 2, 1], "at_the_highest_saddle": "Nearest to the guest are 1 N at 1.62 Å, 2 B at 1.79 Å, 2 N at 1.91 Å and 1 B at 2.06 Å."}, "other_spins_with_energies_over_this_lowest_form": [{"unpaired_electrons": 3, "lowest_form_eV": {"r2SCAN": 1.77, "HSE06": 1.6}, "top_of_its_path_eV": {"r2SCAN": 2.72, "HSE06": 2.59}}], "r2SCAN_as_relaxed_by_sites_in_the_supercell_eV": {"128": 2.86, "432": 2.82, "128, for the larger cell's form and saddle": 2.82}, "structures": {"about": "The cells are the host's r²SCAN ones. The atoms are those within 4.5 Å of the guest, in Å from it, as r²SCAN relaxed them. The saddle needn't lie beside the lowest form.", "space_group": "F-43m (216)", "conventional_cell_ang": [[3.61, 0.0, 0.0], [0.0, 3.61, 0.0], [0.0, 0.0, 3.61]], "supercell_ang": [[0.0, 10.829, 10.829], [10.829, 0.0, 10.829], [10.829, 10.829, 0.0]], "lowest_form": ["Mn 0.00 0.00 0.00", "B -0.77 1.17 1.17", "B 1.17 1.17 -0.77", "B 1.17 -0.77 1.17", "B -1.08 -1.08 -1.07", "N -1.87 -0.09 -0.09", "N -0.09 -0.09 -1.87", "N -0.09 -1.87 -0.09", "N 0.08 0.08 1.95", "N 1.95 0.08 0.08", "N 0.08 1.95 0.08", "B -2.70 0.92 -0.90", "B -2.70 -0.90 0.92", "B -0.90 0.92 -2.70", "B -0.90 -2.70 0.92", "B 0.92 -0.90 -2.70", "B 0.92 -2.70 -0.90", "B -0.89 2.78 -0.89", "B -0.89 -0.89 2.78", "B 2.78 -0.89 -0.89", "N -1.76 1.83 -1.76", "N -1.76 -1.76 1.83", "N 1.83 -1.76 -1.76", "B 2.83 1.00 1.00", "B 1.00 2.83 1.00", "B 1.00 1.00 2.83", "N -1.78 1.88 1.88", "N 1.88 -1.78 1.88", "N 1.88 1.88 -1.78", "N 1.88 1.88 1.88", "N -1.89 -1.89 -1.89", "B -2.69 0.92 2.76", "B -2.69 2.76 0.92", "B 0.92 -2.69 2.76", "B 0.92 2.76 -2.69", "B 2.76 -2.69 0.92", "B 2.76 0.92 -2.69", "B -2.74 -0.89 -2.74", "B -2.74 -2.74 -0.89", "B -0.89 -2.74 -2.74", "N -3.57 0.03 1.83", "N -3.57 1.83 0.03", "N 0.03 1.83 -3.57", "N 0.03 -3.57 1.83", "N 1.83 -3.57 0.03", "N 1.83 0.03 -3.57", "N -3.60 0.02 -1.80", "N -1.80 0.02 -3.60", "N -3.60 -1.80 0.02", "N 0.02 -1.80 -3.60", "N -1.80 -3.60 0.02", "N 0.02 -3.60 -1.80", "B -0.85 2.80 2.80", "B 2.80 -0.85 2.80", "B 2.80 2.80 -0.85", "N -1.77 0.04 3.65", "N 0.04 -1.77 3.65", "N -1.77 3.65 0.04", "N 0.04 3.65 -1.77", "N 3.65 -1.77 0.04", "N 3.65 0.04 -1.77", "N 0.05 1.87 3.67", "N 0.05 3.67 1.87", "N 1.87 0.05 3.67", "N 3.67 0.05 1.87", "N 3.67 1.87 0.05", "N 1.87 3.67 0.05"], "highest_saddle": ["Mn 0.00 0.00 0.00", "N -1.58 0.23 -0.23", "B -0.04 -1.06 -1.44", "B -0.04 1.44 1.06", "N 0.75 -1.74 -0.25", "N 0.75 0.25 1.74", "B 1.76 -0.75 0.75", "N 0.70 0.14 -2.03", "N 0.70 2.03 -0.14", "B 1.64 1.08 -1.08", "B -2.18 -0.73 0.73", "N -1.10 -1.58 1.58", "N 2.54 0.18 -0.18", "B -0.22 -2.57 0.71", "B -0.22 -0.71 2.57", "B -2.18 1.15 -1.15", "N -1.15 -1.71 -2.07", "N -1.15 2.07 1.71", "N -1.14 1.98 -1.98", "B -0.24 1.08 -2.91", "B -0.24 2.91 -1.08", "B 1.67 -2.61 -1.13", "B 1.67 1.13 2.61", "N -2.97 -1.66 -0.20", "N -2.97 0.20 1.66", "N 2.52 -1.64 1.64", "B -2.05 -2.56 -1.09", "B -2.05 1.09 2.56", "B 1.65 -0.76 -2.95", "B 1.65 2.95 0.76", "N 2.52 -1.64 -2.01", "N 2.52 2.01 1.64", "N -1.12 -3.44 -0.19", "N -2.98 0.18 -2.04", "N -1.12 0.19 3.44", "N -2.98 2.04 -0.18", "B -2.05 -0.72 -2.93", "B -2.05 2.93 0.72", "B 3.44 -0.74 -1.10", "B 3.44 1.10 0.74", "N 2.49 1.98 -1.98", "N 0.69 -3.43 1.62", "N 0.69 -1.62 3.43", "B 1.59 -2.54 2.54", "B -0.21 -2.60 -2.97", "B -0.21 2.97 2.60", "N -1.13 0.17 -3.80", "N -1.13 3.80 -0.17", "N 0.70 -3.46 -2.02", "N 0.70 2.02 3.46", "B -3.87 -0.73 -1.11", "B -3.87 1.11 0.73", "B -2.03 -2.52 2.52", "N 0.70 -1.65 -3.82", "N 0.70 3.82 1.65", "N 2.52 -3.45 -0.19", "N 2.52 0.19 3.45", "N 0.68 1.98 -3.79", "N 0.68 3.79 -1.98", "B 3.43 -2.55 0.71", "B 3.43 -0.71 2.55", "B 1.58 2.89 -2.89", "B -0.21 -4.35 -1.10", "B -0.21 1.10 4.35"]}, "notes_on_the_results": {"doubts": ["If the spin changes on the way, to 3 unpaired electrons, the barrier in r²SCAN could be as low as 2.72 eV. The crossing between the spins wasn't calculated.", "If the spin changes on the way, to 3 unpaired electrons, the barrier in HSE06 could be as low as 2.59 eV. The crossing between the spins wasn't calculated."]}, "warnings_in_any_run_including_those_set_aside": {"cutoff_below_recommended": "The cutoff of 420 eV is below the recommended 500 eV.", "changed_orbitals": "An atom's p, d or f electrons moved to other orbitals or atoms between two SCF runs.", "changed_spin": "The magnetic moment of an atom or the cell changed by 0.2 Bohr magnetons between two SCF runs.", "lost_moment": "An atom or the cell lost its initial magnetic moment.", "neb_electronic_states": "The barrier may be based on energies from two different electronic states.", "neb_end_point": "The first end point is at least 0.022 eV higher than another geometry on the same side of the energy maximum, so the barrier from this end point is underestimated.", "barrier_in_doubt": "The path is highest at an end point, so it has no barrier, to the accuracy of force_tolerance."}, "run_times": ["a first look at one charge, with several r²SCAN relaxations side by side, in our DFT code (129 atoms): 414 s on 16 vCPUs (AMD EPYC).", "a stretch of the search, which is many r²SCAN relaxations and elastic bands, in our DFT code, 19 runs (129 to 433 atoms): 402 to 11,163 s each on 16 vCPUs (AMD EPYC).", "r²SCAN single point, in our DFT code, 7 runs (129 atoms): 13 to 47 s each on 16 vCPUs (AMD EPYC, Intel Xeon).", "r²SCAN single point, at the higher cutoff and on the finer mesh, in our DFT code, 10 runs (433 atoms): 115 to 176 s each on 16 vCPUs (AMD EPYC).", "relaxations in r²SCAN and then in HSE06, in our DFT code, 4 runs (129 atoms): 131 to 470 s each on 16 vCPUs (AMD EPYC).", "elastic bands in r²SCAN and then in HSE06, with their ends' relaxations, in our DFT code, 6 runs (129 atoms): 1,028 to 2,361 s each on 16 vCPUs (AMD EPYC).", "HSE06 single point, in our DFT code, 2 runs (129 atoms): 88 to 107 s each on 16 vCPUs (AMD EPYC)."]}